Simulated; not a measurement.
{"formula": "TaV2Ru3", "space_group": "P4/mmm", "property": "plasma frequency and Fermi velocity", "method": {"name": "r²SCAN", "program": "The DFT code and BoltzTraP2 26.3.1", "known_error": "In our tests on 28 metals, its plasma frequencies missed the measured ones by 13% in the median and were mostly too high, most of all in the magnets Fe and FeSn, at 1.7 and 2.6 times the measured."}, "notes": ["BoltzTraP2 interpolated the bands from 576 irreducible k-points. The sums over the Fermi surface are at 300 K, without spin–orbit coupling. The plasma frequency is Drude's, unscreened. All electrons are taken to have one mean free path λ, which isn't calculated. Correlations that make electrons heavier are left out."], "values": {"plasma_frequency_eV": 4.33, "rms_fermi_velocity_1e5_m_per_s": 3.71, "resistivity_times_mean_free_path_1e-16_ohm_m2": 11.6, "lowest_plasma_frequency_eV": 2.4, "highest_plasma_frequency_eV": 5.03, "resistivity_times_mean_free_path_along_best_axis_1e-16_ohm_m2": 8.94, "resistivity_times_mean_free_path_along_worst_axis_1e-16_ohm_m2": 29.0}, "structure": {"cell": {"a": 2.937, "c": 9.86}, "sites": [["Ta", "1a", 0, 0, 0], ["V", "2g", 0, 0, 0.3405], ["Ru", "1d", 0.5, 0.5, 0.5], ["Ru", "2h", 0.5, 0.5, 0.2004]], "relaxed_in": "r²SCAN", "starting_structure": "a calculated one from the Alexandria database"}, "ground_state": {"method": "r²SCAN", "program": "dft", "energy_above_hull_meV_per_atom": 47, "magnetic_order": "none"}, "notes_on_the_results": {"notes": ["The plasma frequency is 5.03 eV in the ab plane and 2.40 along c, with a root mean square of 4.33. On their own k-mesh, these sums have 0.74 states per eV and atom at the Fermi level.", "The resistivity times λ is 8.94 × 10⁻¹⁶ Ω m² in the ab plane and 29.0 along c, with a harmonic mean of 11.6."]}, "run_times": {"this_property": ["r²SCAN single point with band energies, 4 runs (6 atoms, 512 k-points): from 11 s (bands at 98 k-points) to 23 s (bands at 320 k-points) on 4 vCPUs (AMD EPYC), summing to 71 s.", "r²SCAN single point with band energies (6 atoms, 512 k-points, bands at 576 k-points): 8 s on 16 vCPUs (AMD EPYC).", "BoltzTraP2, band interpolation and Boltzmann transport, 3 runs (6 atoms, 10 bands): from 9 s (234 irreducible k-points) to 13 s (576 irreducible k-points) on 4 vCPUs (AMD EPYC), summing to 32 s.", "Together these used 9.0 vCPU-minutes."]}}